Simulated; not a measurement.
{"formula": "Na4MgSi2Se6", "space_group": "C2", "property": "relaxed structure and formation energy", "method": {"name": "r²SCAN", "program": "dft", "known_error": "On compounds other than oxides and halides in our tests, it missed measured formation enthalpies by 0.06 eV per atom and volumes by 1.6% on average. Its competing phases and elements may have used any of our builds. Put on one zero, their energies agreed within 0.13 meV per atom in nine of ten, but about one magnetic run in fifty ended in another state."}, "notes": ["A learned potential took the relaxation's first steps, and DFT finished it. No distortion of lower symmetry was looked for, except any that an order of spins or orbitals brings, so the crystal may be unstable against one.", "The hull is built from a list of measured and predicted phases of these elements, in the same method. Most of those were relaxed by a learned potential and then loosely by DFT, which in a few left the potential's cell as it was.", "A label such as Na1 counts that element's sites, in the structure's order.", "The formation energy is relative to bcc Na, hcp Mg, diamond Si and trigonal Se.", "Our list of phases has no other structure of this formula, so none was compared.", "The gap in r²SCAN is typically 20 to 30% too narrow, by our tests."], "structure": {"cell": {"a": 7.655, "b": 11.856, "c": 7.052, "beta": 106.79}, "sites": [["Na", "2a", 0, 0, 0], ["Na", "2a", 0, 0.3125, 0], ["Na", "2a", 0, 0.6369, 0], ["Na", "2b", 0, 0.4664, 0.5], ["Mg", "2b", 0, 0.8257, 0.5], ["Si", "4c", 0.1584, 0.1507, 0.5543], ["Se", "4c", 0.2298, 0.9856, 0.7305], ["Se", "4c", 0.2313, 0.8041, 0.2553], ["Se", "4c", 0.2355, 0.6598, 0.7153]], "relaxed_in": "r²SCAN", "before_relaxation": {"source": "a calculated one from the Materials Project", "space_group": "C2", "cell": {"a": 7.652, "b": 11.835, "c": 7.035, "beta": 106.71}, "sites": [["Na", "2a", 0, 0, 0], ["Na", "2a", 0, 0.3117, 0], ["Na", "2a", 0, 0.6353, 0], ["Na", "2b", 0, 0.4653, 0.5], ["Mg", "2b", 0, 0.8253, 0.5], ["Si", "4c", 0.1583, 0.1504, 0.5546], ["Se", "4c", 0.2299, 0.9849, 0.7306], ["Se", "4c", 0.2313, 0.8038, 0.254], ["Se", "4c", 0.2354, 0.6594, 0.7158]]}}, "values": {"formation_energy_eV_per_atom": -1.134, "energy_above_hull_meV_per_atom": 0, "cohesive_energy_eV_per_atom": 3.48, "band_gap_eV": 3.3, "gap_is_direct": false, "least_direct_gap_eV": 3.35, "density_g_per_cm3": 3.5, "volume_Å3_per_atom": 23.56, "magnetic_order": "none", "dimensions_of_bonding": 3, "is_polar": true, "nearest_neighbours_Å": {"Si–Se": 2.27, "Mg–Se": 2.77, "Na–Se": 2.91}, "neighbours": {"Na1": "6 Se (2 at 2.94, 2 at 3.06 and 2 at 3.15 Å) [NaSe₆ octahedron, angles 85 to 104°]", "Na2": "6 Se (2 at 3.01, 2 at 3.10 and 2 at 3.13 Å) [NaSe₆ octahedron, angles 78 to 106°]", "Na3 and Na4": "6 Se at 2.91 to 3.07 Å [NaSe₆ octahedron, angles 79 to 106°]", "Mg": "6 Se (2 at 2.77, 2 at 2.80 and 2 at 2.82 Å) [MgSe₆ octahedron, angles 81 to 96°]", "Si": "3 Se (1 at 2.27, 1 at 2.28 and 1 at 2.30 Å) and 1 Si at 2.32 Å [SiSe₃, with angles of 107, 112 and 114°]", "Se1, Se2 and Se3": "1 Si at 2.27 to 2.30 Å, 1 Mg at 2.77 to 2.82 Å and 4 Na at 2.91 to 3.15 Å"}, "shortest_distances_of_other_pairs_Å": {"Mg–Si": 3.45, "Na–Si": 3.46, "Na–Na": 3.71}, "lowest_mixture_of_other_formulas": [{"formula": "Na4Si2Se5", "space_group": "P-1", "share_of_atoms": 0.846, "formation_energy_eV_per_atom": -1.056, "structure_is_by_analogy": true}, {"formula": "MgSe", "space_group": "P6_3mc", "share_of_atoms": 0.154, "formation_energy_eV_per_atom": -1.473, "structure_is_from": "the Materials Project"}], "energy_above_that_mixture_meV_per_atom": -15}, "measured": ["Measured: band gap 2.85 eV (monoclinic).", "Measured: band gap 2.85 eV (UV-vis-NIR diffuse reflectance).", "Measured: density 3.506 g/cm³ (monoclinic, from X-ray cell)."], "notes_on_the_results": {"notes": ["Through their 6 Se, Na1 and Na2 each share edges with 8 Na and 2 Mg, and corners with 2 Na (Na–Se–Na 167 to 173°), 2 Mg and 6 Si. Through its 6 Se, Na3 shares edges with 8 Na, 2 Mg and 2 Si, and corners with 2 Na (Na–Se–Na 174°), 2 Mg and 2 Si. Through its 6 Se, Na4 shares edges with 6 Na, 3 Mg and 2 Si, and corners with 6 Na (Na–Se–Na 167 to 174°) and 2 Si. Through its 6 Se, Mg shares edges with 9 Na and 2 Si, and corners with 6 Na and 2 Si. Through its 3 Se, Si shares edges with 2 Na and 1 Mg, and corners with 8 Na and 1 Mg.", "The MgSe in the mixture lies 11 meV per atom below a measured form, which is in space group Fm-3m (COD 9008673).", "The relaxed crystal is itself among the listed phases, one from the Materials Project, and the Materials Project or the COD lists a sample in its space group.", "No moments survive from a start with parallel spins.", "The band gap is indirect, from a point near k = (0.33, 0, 0.08) to the zone-boundary point k = (0, 0, 0.5). The least direct gap lies at a point near k = (0.26, 0, 0.33). Here k is in the reciprocal axes of the conventional cell."]}, "run_times": {"relaxation_and_ground_state": ["r²SCAN single point (13 atoms, 30 k-points, spin-polarised): 36 s on 4 vCPUs (Intel Xeon).", "r²SCAN single point (13 atoms, 150 k-points): 11 s on 16 vCPUs (AMD EPYC).", "r²SCAN relaxation (13 atoms, 30 k-points, 5 steps): 33 s on 4 vCPUs (Intel Xeon).", "r²SCAN single point with band energies (13 atoms, 30 k-points, bands at 76 k-points): 15 s on 16 vCPUs (AMD EPYC).", "r²SCAN single point with band energies, 2 runs (13 atoms, 30 k-points): 14 s (bands at 10 k-points) and 35 s (bands at 29 k-points) on 4 vCPUs.", "Together these used 15 vCPU-minutes."]}}